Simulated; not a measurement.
{"formula": "InSnTe3", "space_group": "C2/m", "property": "electric field gradients and quadrupole couplings", "method": {"name": "r²SCAN+rVV10", "program": "dft", "known_error": "In our tests on 74 crystals, 83 quadrupole couplings of various elements lay typically 10% from the measured ones, and within 25% four times in five, though small ones can be far off."}, "notes": ["The gradients are for atoms at rest. Vzz is the tensor's principal value of largest size. A coupling is the size of eQVzz/h, for the isotope's tabulated quadrupole moment Q (Stone, IAEA, INDC(NDS)-0833, 2021). A site's number counts its element's sites in the structure's order.", "Spin–orbit coupling is left out, which can move the gradients at and beside In, Sn and Te. In our tests it moved some heavy elements' by next to nothing, and Bi's in Bi₂Se₃ by over half."], "caution": "Some of these results are doubtful; see the notes after them.", "values": {"sites": {"In": {"Vzz_1e21_V_per_m2": 11.6, "asymmetry": 0.06, "Vzz_axis": "along c (towards a neighbouring Te)", "isotope": "115In", "quadrupole_coupling_size_MHz": 217, "highest_NQR_line_MHz": 36.2}, "Sn": {"Vzz_1e21_V_per_m2": 5.54, "asymmetry": 0.05}, "Te1": {"Vzz_1e21_V_per_m2": -5.27, "asymmetry": 0.89}, "Te2": {"Vzz_1e21_V_per_m2": 6.72, "asymmetry": 0.93}, "Te3": {"Vzz_1e21_V_per_m2": -46.0, "asymmetry": 0.13}}}, "structure": {"cell": {"a": 14.084, "b": 4.138, "c": 12.654, "beta": 118}, "sites": [["In", "4i", 0.1629, 0, 0.3106], ["Sn", "4i", 0.1786, 0, 0.8271], ["Te", "4i", 0.1532, 0, 0.0689], ["Te", "4i", 0.1757, 0, 0.591], ["Te", "4i", 0.5005, 0, 0.2741]], "relaxed_in": "r²SCAN+rVV10", "starting_structure": "a calculated one from the Alexandria database"}, "ground_state": {"method": "r²SCAN+rVV10", "program": "dft", "energy_above_hull_meV_per_atom": 74, "magnetic_order": "none"}, "notes_on_the_results": {"notes": ["By Löwdin's projections, In's p orbital along the axis of Vzz holds 0.53 electrons, and the two across it 0.61 each on average. These counts move charge from anions to cations, so they compare only between sites with like neighbours, and to about 0.03 electron. In our tests an imbalance of under 0.2 electron followed the gradient poorly.", "At Sn, Te1, Te2 and Te3, a coarser mesh of k-points may change the gradient by up to a quarter, or by 0.04 × 10²¹ V/m² where it is small.", "Where the asymmetry is near 1, Vzz's sign and axis say little.", "The remaining notes are on the crystal's structure and ground state.", "Another structure of this formula, one built by analogy with a form of InSiTe₃, in space group P-31m, lies 9 meV per atom below the crystal."]}, "run_times": {"this_property": ["r²SCAN+rVV10 single point with electric field gradients, 2 runs (10 atoms): 31 s (600 k-points) and 53 s (1,200 k-points) on 16 vCPUs (AMD EPYC).", "r²SCAN+rVV10 single point (10 atoms, 288 k-points): 24 s on 16 vCPUs (AMD EPYC).", "Together these used 29 vCPU-minutes."]}}